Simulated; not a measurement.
{"formula": "Cd2PtO4", "space_group": "Pbam", "property": "Bader charges", "method": {"name": "r²SCAN, with Bader's analysis of the density", "program": "our DFT code", "known_error": "In our tests on over 100 crystals, our DFT code's and VASP's mean charges of an element differed by 0.01 e in the median, and by about 0.3 e at most, in perchlorates, where our DFT code's match a calculation with all the electrons."}, "notes": ["Sites are numbered by element in the order of the structure's list, and are given only where an element's atoms differ by 0.05 e or more.", "A Bader charge is not an oxidation state: in a salt it's usually smaller, and in an alloy it also counts how the atoms share the space.", "Our own script averages the atoms' charges, and gives any maximum of the density on a bond between two like atoms of a non-metal or metalloid to those atoms.", "The values leave out spin–orbit coupling.", "The remaining notes are on the crystal's structure and ground state.", "The gap of an oxide of Zn, Cd, In or tetravalent Sn in r²SCAN is often half the real one."], "values": {"mean_charges_e": {"Cd": 1.3, "Pt": 1.59, "O": -1.04}, "charges_of_unlike_sites_e": {"O1": -0.99, "O2": -1.1}, "mean_basin_volumes_Å3": {"Cd": 14.2, "Pt": 12.8, "O": 11.1}}, "structure": {"cell": {"a": 5.561, "b": 9.782, "c": 3.152}, "sites": [["Cd", "4g", 0.0583, 0.3216, 0], ["Pt", "2b", 0, 0, 0.5], ["O", "4g", 0.2233, 0.0374, 0], ["O", "4h", 0.1389, 0.8094, 0.5]], "relaxed_in": "r²SCAN", "starting_structure": "a calculated one from the Open Quantum Materials Database"}, "ground_state": {"method": "r²SCAN", "program": "our DFT code", "energy_above_hull_meV_per_atom": 0, "magnetic_order": "none"}, "run_times": {"this_property": ["Our DFT code, r²SCAN single point with Bader charges (14 atoms, 216 k-points): 24 s on 4 vCPUs (Intel Xeon)."]}}